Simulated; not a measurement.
{"formula": "Rb2SrTlSb2", "space_group": "Pmc2_1", "property": "electric field gradients and quadrupole couplings", "method": {"name": "r²SCAN+rVV10", "program": "dft", "known_error": "In our tests on 74 crystals, 83 quadrupole couplings of various elements lay typically 10% from the measured ones, and within 25% four times in five, though small ones can be far off."}, "notes": ["The gradients are for atoms at rest. Vzz is the tensor's principal value of largest size. A coupling is the size of eQVzz/h, for the isotope's tabulated quadrupole moment Q (Stone, IAEA, INDC(NDS)-0833, 2021). A site's number counts its element's sites in the structure's order.", "Spin–orbit coupling is left out, which can move the gradients at and beside Tl and Sb. In our tests it moved some heavy elements' by next to nothing, and Bi's in Bi₂Se₃ by over half.", "We haven't compared a gradient at Tl with measurement, so the known error doesn't cover it."], "caution": "Some of these results are doubtful; see the notes after them.", "structure": {"cell": {"a": 5.561, "b": 9.819, "c": 8.075}, "sites": [["Rb", "2a", 0, 0.1547, 0], ["Rb", "2b", 0.5, 0.0663, 0.3035], ["Sr", "2a", 0, 0.4787, 0.2998], ["Tl", "2b", 0.5, 0.3157, 0.6482], ["Sb", "2a", 0, 0.2119, 0.5619], ["Sb", "2b", 0.5, 0.3828, 0.0324]], "relaxed_in": "r²SCAN+rVV10", "starting_structure": "a calculated one from the Alexandria database"}, "values": {"sites": {"Rb1": {"Vzz_1e21_V_per_m2": -3.8, "asymmetry": 0.77, "isotope": "87Rb", "quadrupole_coupling_size_MHz": 12.3, "highest_NQR_line_MHz": 6.72}, "Rb2": {"Vzz_1e21_V_per_m2": -3.31, "asymmetry": 0.94, "isotope": "87Rb", "quadrupole_coupling_size_MHz": 10.7, "highest_NQR_line_MHz": 6.09}, "Sr": {"Vzz_1e21_V_per_m2": -3.5, "asymmetry": 0.92, "isotope": "87Sr", "quadrupole_coupling_size_MHz": 25.8, "highest_NQR_line_MHz": 3.99}, "Tl": {"Vzz_1e21_V_per_m2": 12.5, "asymmetry": 0.47}, "Sb1": {"Vzz_1e21_V_per_m2": 34.5, "asymmetry": 0.26, "Vzz_axis": "along a", "isotope": "121Sb", "quadrupole_coupling_size_MHz": 453, "highest_NQR_line_MHz": 134}, "Sb2": {"Vzz_1e21_V_per_m2": 18.1, "asymmetry": 0.69, "Vzz_axis": "at 35° to its shortest bond (to Tl)", "isotope": "121Sb", "quadrupole_coupling_size_MHz": 238, "highest_NQR_line_MHz": 66.2}}}, "ground_state": {"method": "r²SCAN+rVV10", "program": "dft", "energy_above_hull_meV_per_atom": 32, "magnetic_order": "none"}, "notes_on_the_results": {"notes": ["By Löwdin's projections, Sb1's p orbital along the axis of Vzz holds 1.04 electrons, and the two across it 1.52 each on average; Sb2's p orbital along the axis of Vzz holds 1.14 electrons, and the two across it 1.42 each on average. These counts move charge from anions to cations, so they compare only between sites with like neighbours, and to about 0.03 electron. In our tests such counts followed large changes of a gradient, but not always those of about 10%.", "At Rb1, Rb2, Sr and Tl, a coarser mesh of k-points may change the gradient by up to a quarter, or by 0.04 × 10²¹ V/m² where it is small.", "Where the asymmetry is near 1, Vzz's sign and axis say little."]}, "run_times": {"this_property": ["r²SCAN+rVV10 single point with electric field gradients, 2 runs (12 atoms): 29 s (200 k-points) and 34 s (420 k-points) on 16 vCPUs (Intel Xeon).", "r²SCAN+rVV10 single point (12 atoms, 200 k-points): 74 s on 16 vCPUs (Intel Xeon).", "Together these used 37 vCPU-minutes."]}}